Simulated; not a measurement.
{"formula": "Sc3Au2Al", "space_group": "P4/mmm", "property": "electric field gradients and quadrupole couplings", "method": {"name": "r²SCAN", "program": "dft", "known_error": "These runs use's own PAW data, which differ from the ground state's."}, "notes": ["The gradients are for atoms at rest. Vzz is the tensor's principal value of largest size. A coupling is the size of eQVzz/h, for the isotope's tabulated quadrupole moment Q (Stone, IAEA, INDC(NDS)-0833, 2021). A site's number counts its element's sites in the structure's order.", "Spin–orbit coupling is left out, which can move the gradients at and beside Au. In our tests it moved some heavy elements' by next to nothing, and Bi's in Bi₂Se₃ by over half."], "caution": "Some of these results are doubtful; see the notes after them.", "values": {"sites": {"Sc1": {"Vzz_1e21_V_per_m2": -1.06, "asymmetry": 0.0, "isotope": "45Sc", "quadrupole_coupling_size_MHz": 5.62, "highest_NQR_line_MHz": 1.2}, "Sc2": {"Vzz_1e21_V_per_m2": 0.54, "asymmetry": 0.0, "isotope": "45Sc", "quadrupole_coupling_size_MHz": 2.9, "highest_NQR_line_MHz": 0.621}, "Au": {"Vzz_1e21_V_per_m2": -4.61, "asymmetry": 0.0, "Vzz_axis": "along c", "isotope": "197Au", "quadrupole_coupling_size_MHz": 61.0, "highest_NQR_line_MHz": 30.5}, "Al": {"Vzz_1e21_V_per_m2": -0.34, "asymmetry": 0.0, "isotope": "27Al", "quadrupole_coupling_size_MHz": 1.21, "highest_NQR_line_MHz": 0.364}}}, "structure": {"cell": {"a": 3.382, "c": 10.178}, "sites": [["Sc", "1a", 0, 0, 0], ["Sc", "2g", 0, 0, 0.3314], ["Au", "2h", 0.5, 0.5, 0.1766], ["Al", "1d", 0.5, 0.5, 0.5]], "relaxed_in": "r²SCAN", "starting_structure": "a calculated one from the Alexandria database"}, "ground_state": {"method": "r²SCAN", "program": "dft", "energy_above_hull_meV_per_atom": 39, "magnetic_order": "none"}, "notes_on_the_results": {"notes": ["By Löwdin's projections in the DFT code, Au's d orbitals hold 9.59 electrons, and dxy + dx²−y² − (dxz + dyz)/2 − dz² is 0.00, with z along the axis of Vzz. These counts move charge from anions to cations, so they compare only between sites with like neighbours, and to about 0.03 electron. A positive imbalance makes Vzz more positive, but uneven p orbitals, which aren't counted, often outweigh it.", "The gradient at Au is less sure than the known error says. Those of linear gold(I) were 11 to 38% too small, and those of square-planar gold(III) up to 1.9 mm/s off, most of all where the measured one is near zero.", "At Sc1, Sc2 and Al, a coarser mesh of k-points may change the gradient by up to a quarter, or by 0.04 × 10²¹ V/m² where it is small."]}, "run_times": {"this_property": ["r²SCAN single point with electric field gradients (6 atoms, 3,380 k-points): 81 s on 4 vCPUs (Intel Xeon).", "r²SCAN single point with electric field gradients on a coarser k-mesh as a check (6 atoms, 1,568 k-points): 34 s on 4 vCPUs (Intel Xeon).", "r²SCAN single point (6 atoms, 726 k-points): 14 s on 4 vCPUs (AMD EPYC).", "Together these used 8.6 vCPU-minutes."]}}